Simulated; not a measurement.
{"formula": "V6O13", "space_group": "Fmmm", "property": "relaxed structure and formation energy", "method": {"name": "r²SCAN+U (U = 1 eV on V)", "program": "dft", "known_error": "On oxides and halides with a U in our tests, it missed measured formation enthalpies by 0.03 eV per atom and volumes by 1% on average. Its competing phases and elements may have used any of our builds. Put on one zero, their energies agreed within 0.13 meV per atom in nine of ten, but about one magnetic run in fifty ended in another state."}, "notes": ["A learned potential took the relaxation's first steps, and DFT finished it. No distortion of lower symmetry was looked for, except any that an order of spins or orbitals brings, so the crystal may be unstable against one.", "The hull is built from a list of measured and predicted phases of these elements, in the same method. Most of those were relaxed by a learned potential and then loosely by DFT, which in a few left the potential's cell as it was.", "The energies of the metals with a U, and of O₂, F₂ and Cl₂, each have a shift that is fitted to measured formation enthalpies.", "The states at the Fermi level are averaged over about 0.1 eV.", "A label such as V1 counts that element's sites, in the structure's order.", "The formation energy is relative to V's fitted energy and O₂'s fitted energy.", "A real form can lie above another if it is made at high pressure or temperature. DFT can also misrank two forms, as r²SCAN puts rutile above anatase, and hcp Co above bcc.", "r²SCAN+U can choose the wrong magnetic order, or give one to a crystal that really has none.", "A U can give moments to a compound with one d electron that really has none, as it does the metal SrVO₃, and VO₂, whose ions really pair."], "caution": "Some of these results are doubtful; see the notes after them.", "values": {"formation_energy_eV_per_atom": -2.391, "energy_above_hull_meV_per_atom": 14, "band_gap_eV": 0.0, "states_at_fermi_level_per_eV_per_atom": 0.15, "unenhanced_sommerfeld_coefficient_mJ_per_K2_per_mol_of_atoms": 0.36, "density_g_per_cm3": 3.95, "volume_Å3_per_atom": 11.37, "magnetic_order": "antiferromagnetic", "kind_of_order_is_decided_in_this_method": false, "net_moment_μB_per_formula_unit": 0.0, "dimensions_of_bonding": 3, "is_polar": false, "nearest_neighbours_Å": {"V–O": 1.64}, "neighbours": {"V1": "6 O at 1.75 to 2.04 Å [VO₆ octahedron, uneven bonds, angles 79 to 101°]", "V2": "6 O at 1.64 to 2.34 Å [VO₆ octahedron, uneven bonds, angles 71 to 102°]", "O1 and O3": "2 V at 1.75 to 1.77 Å (160 to 180° apart)", "O2": "3 V (2 at 1.88 and 1 at 2.04 Å)", "O4": "2 V at 1.64 and 1.97 Å (177° apart)", "O5": "4 V (2 at 1.91, 1 at 2.12 and 1 at 2.34 Å)"}, "shortest_distances_of_other_pairs_Å": {"V–V": 3.03}, "lowest_mixture_of_other_formulas": [{"formula": "V3O7", "space_group": "C2/c", "share_of_atoms": 0.526, "formation_energy_eV_per_atom": -2.347, "structure_is_from": "the Materials Project"}, {"formula": "VO2", "space_group": "P2_1/c", "share_of_atoms": 0.474, "formation_energy_eV_per_atom": -2.465, "structure_is_from": "our own calculations"}], "energy_above_that_mixture_meV_per_atom": 12}, "measured": ["Measured on V6O13 (phase not stated): band gap 0.12 eV (100 K, insulating phase, approximate, angle-integrated photoemission gap, soft X-ray photoemission).", "Measured on V6O13 (monoclinic, C2/m): density 3.9 g/cm³.", "Measured on V6O13 (C2/m): density 3.91 g/cm³.", "Measured on V6O13 (C2/m): density 3.92 g/cm³.", "Measured on V6O13 (C2/m): formation enthalpy -1062 kcal/mol (298 K).", "Measured on V6O13 (C2/m): formation enthalpy -1062 kcal/mol, or -2.424 eV/atom (298 K).", "Measured on V6O13 (C2/m): formation enthalpy -4455 kJ/mol, or -2.4302 eV/atom.", "Measured on V6O13 (Pc): volume 11.52 Å³/atom (95 K, diffraction)."], "structure": {"cell": {"a": 3.68, "b": 11.823, "c": 19.859}, "sites": [["V", "8h", 0, 0.1484, 0], ["V", "16m", 0, 0.1472, 0.1819], ["O", "4a", 0, 0, 0], ["O", "8h", 0, 0.3209, 0], ["O", "8i", 0, 0, 0.1972], ["O", "16m", 0, 0.1517, 0.0993], ["O", "16m", 0, 0.1769, 0.2983]], "relaxed_in": "r²SCAN+U (U = 1 eV on V)", "before_relaxation": {"source": "a calculated one from the Materials Project", "space_group": "Fmmm", "cell": {"a": 3.765, "b": 12.021, "c": 20.101}, "sites": [["V", "8h", 0, 0.1494, 0], ["V", "16m", 0, 0.1478, 0.183], ["O", "4a", 0, 0, 0], ["O", "8h", 0, 0.3203, 0], ["O", "8i", 0, 0, 0.1977], ["O", "16m", 0, 0.1521, 0.0992], ["O", "16m", 0, 0.1775, 0.2978]]}}, "notes_on_the_results": {"notes": ["Through its 6 O, V1 shares edges with 2 V, and corners with 5 V (V–O–V 158 to 180°). Through its 6 O, V2 shares edges with 5 V, and corners with 4 V (V–O–V 148 to 177°).", "The crystal lies 14 meV per atom above another structure of this formula, a measured one (COD 1542187) in space group C2/m. That structure has a formation energy of −2.405 eV per atom and 11.4 Å³ per atom, and is listed with 19 atoms in its primitive cell. On its own mesh of k-points, that structure's gap is zero in r²SCAN+U (a full calculation may find another magnetic order, and a gap that differs by about 1 eV).", "The relaxed crystal is itself among the listed phases, one from the Materials Project, and the Materials Project or the COD lists a sample in its space group.", "The magnetic order is undecided, since the lowest states are too close to rank with confidence.", "Occupations of the d shells' natural orbitals, out of 1 for each spin, with U = 1 eV on V: V1, majority 0.69, 0.65, 0.34, 0.28, 0.22 and minority 0.30, 0.26, 0.18, 0.14, 0.13; V2, majority 0.66, 0.35, 0.33, 0.32, 0.31 and minority 0.32, 0.29, 0.24 × 2, 0.15.", "The electrons with a U may settle in several states, and this is the lowest that a search found in this cell.", "Its electrons could fill whole bands, but these overlap the next by at least 0.75 eV.", "The crystal comes out as a metal with its U, which suits insulators: a U favours moments, and an order of charges or orbitals that would open a gap can be missed."]}, "run_times": {"relaxation_and_ground_state": ["r²SCAN+U single point, 12 runs: from 10 s (19 atoms, 135 k-points, light settings) to 58 s (19 atoms, 48 k-points, spin-polarised) on 4 vCPUs, summing to 5.0 min.", "r²SCAN+U single point, 14 runs (spin-polarised): from 7 s (19 atoms, 162 k-points, light settings) to 60 s (38 atoms, 216 k-points) on 16 vCPUs, summing to 4.8 min.", "r²SCAN+U search for the lowest filling of the orbitals, 2 runs (spin-polarised, light settings): 26 s (19 atoms, 24 k-points) and 37 s (38 atoms, 12 k-points) on 4 vCPUs.", "r²SCAN+U relaxation (19 atoms, 160 k-points, spin-polarised, 7 steps): 2.0 min on 4 vCPUs (Intel Xeon Platinum 8259CL).", "r²SCAN+U relaxation (38 atoms, 120 k-points, spin-polarised, 15 steps): 2.6 min on 16 vCPUs (AMD EPYC).", "r²SCAN+U single point, 13 runs (spin-polarised, light settings): from 17 s (19 atoms, 135 k-points) to 6.9 min (38 atoms, 81 k-points) on 16 vCPUs, summing to 28 min.", "r²SCAN+U single point, 6 runs (19 atoms, 135 k-points, spin-polarised, light settings): 58 s to 4.6 min each on 4 vCPUs, summing to 18 min.", "r²SCAN+U single point with band energies (38 atoms, 216 k-points, bands at 126 k-points, spin-polarised): 93 s on 16 vCPUs (AMD EPYC).", "Together these used 12 vCPU-hours."]}}